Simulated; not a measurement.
{"formula": "InAl3P4", "space_group": "P-43m", "property": "point defect", "of": {"defect": "In on Al's site"}, "method": {"name": "r²SCAN supercell at one k-point, searched from several starting structures in PBEsol, corrected for its size, and set against HSE06's band edges, with the energies of the states that are stable or nearly so from a larger supercell of 96 atoms", "program": "VASP 6.6.1, with our DFT code for the band edges and the permittivity, and pydefect 0.10.1 for the correction", "known_error": "This sort of defect wasn't checked systematically, but donors' levels deeper than 0.1 eV were 0.4 eV from measured ones on average, and anion vacancies' 0.6 eV; formation energies were 0.5 eV off for Schottky and Frenkel pairs, nearly all in halides, and a like calculation of neutral oxygen vacancies was 0.8 eV off; those tests had no larger supercell."}, "notes": ["An electron that might trap itself beside it wasn't sought. Only the nearest neighbours are listed, so longer bonds may be left out. HSE06 often makes so wide a gap too narrow, by a few tenths of an eV or, in the widest, by over 2 eV, so levels may lie further from one edge or both than is given, and one just inside the true gap may be missed. The edges' error also passes into the formation energies of charged states, and of those with a shallow or localised carrier.", "The remaining notes are on the crystal's structure and ground state.", "The gap in r²SCAN is typically 20 to 30% too narrow, by our tests."], "caution": "Some of these results are doubtful; see the notes after them.", "structure": {"cell": {"a": 5.58}, "sites": [["In", "1a", 0, 0, 0], ["Al", "3c", 0, 0.5, 0.5], ["P", "4e", 0.261, 0.261, 0.261]], "relaxed_in": "r²SCAN", "starting_structure": "an ordered model of a disordered alloy, made by putting other elements into a structure from the Materials Project or the Crystallography Open Database and relaxing it with the learned potential PET-OMat"}, "values": {"host_band_gap_eV": 2.41, "stable_charges": [0], "transition_levels": [], "formation_energy_with_fermi_level_at_valence_band_top_eV": {"0": 0.03}, "formation_energy_with_fermi_level_in_mid_gap_eV": 0.03, "growth_for_these_energies": {"favours_the_defect": "most", "chemical_potentials_from_elements_at_0_K_eV": {"In": 0.0, "Al": -0.74}, "in_equilibrium_with": ["the phases into which the crystal would decompose, in its place", "solid InP from the Materials Project"]}}, "ground_state": {"method": "r²SCAN", "program": "our DFT code", "energy_above_hull_meV_per_atom": 12, "magnetic_order": "none"}, "notes_on_the_results": {"notes": ["Charges from +2 to −2 were calculated, in a supercell of 48 atoms whose images lie 9.7 Å apart. There, at one mean-value k-point, away from Γ, VASP relaxed 14 defect structures with PBEsol, and then, with r²SCAN, the best at each charge that the defect held. A relaxation stops, often at its first step in the second functional, once it is predicted to gain under 4 meV more in the first or 8 meV in the second, and that gain is counted. One that runs out of steps may have up to 50 meV left. The size correction (after Kumagai and Oba) uses a static permittivity of 10.2.", "Aligned by the mean electrostatic potential, HSE06's valence-band top lies 0.30 eV below r²SCAN's, and its conduction-band bottom 0.05 eV above r²SCAN's, whose gap is 2.06 eV with the supercell's settings. Unless it is said below, a deep level stays put while those edges move, so its depth changes by that edge's shift.", "With r²SCAN, VASP also relaxed the states that are stable or nearly so in a larger supercell, of 96 atoms whose images lie 13.7 Å apart, and corrected them likewise. That changed their energies by +0.01 eV at 0. The results include those changes, while the structures and any other state's energy are the first cell's. Counting from the valence-band top, the first cell alone gave no level in the gap.", "The defect is neutral at every Fermi level, with no level in the gap.", "At a charge of 0, it has 4 P at 2.54 Å, where Al had 4 P at 2.38 Å.", "These energies put the crystal 12 meV per atom above its competing phases of other formulas, which is within the functional's error, so it is taken as level with them, which narrows the chemical potentials' range or fixes them.", "With the Fermi level at the valence-band top, the formation energy is 1.51 eV at a charge of +2. By these runs that charge is never stable, and in a larger cell the defect may not keep it."]}, "run_times": {"this_property": ["Our DFT code, r²SCAN single point (8 atoms, 54 k-points): 6 s on 4 vCPUs (AMD EPYC).", "Our DFT code, HSE06 single point (8 atoms, 54 k-points): 10 s on 16 vCPUs (AMD EPYC).", "Our DFT code, r²SCAN single point with band energies (8 atoms, 108 k-points, bands at 4 k-points): 5 s on 4 vCPUs (AMD EPYC).", "Our DFT code, r²SCAN DFPT Γ-point phonons, permittivity and Born charges with their ground state (8 atoms, 5×5×5 k-mesh, 5×5×5 k-mesh for the density and further k-points of its own for the field's response): 13 s on 16 vCPUs (AMD EPYC).", "pydefect, finite-size charge corrections, 15 runs: 2 to 3 s each on 4 vCPUs, summing to 35 s.", "Its runs, timed or not, include those on the perfect crystal, and any on an element, but not those behind its hull of competing phases."]}}